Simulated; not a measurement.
{"formula": "PrCr2B6", "space_group": "Immm", "property": "plasma frequency and Fermi velocity", "method": {"name": "r²SCAN", "program": "Our DFT code and BoltzTraP2 26.3.1", "known_error": "In our tests on 28 metals, its plasma frequencies missed the measured ones by 13% in the median and were mostly too high, most of all in the magnets Fe and FeSn, at 1.7 and 2.6 times the measured."}, "notes": ["BoltzTraP2 interpolated the bands from 2575 irreducible k-points. The sums over the Fermi surface are at 300 K, without spin–orbit coupling. The plasma frequency is Drude's, unscreened. All electrons are taken to have one mean free path λ, which isn't calculated. Correlations that make electrons heavier are left out.", "These are the figures of the magnetic order that is given, and can change much with that order.", "The remaining notes are on the crystal's structure and ground state.", "Pr is calculated as trivalent, with its 4f electrons held in the core, so their moment and levels are left out. Its PAW file is pslibrary's, regenerated with an added f projector that was set by agreement with VASP.", "r²SCAN puts the magnetic metals Cr, Fe and Co too low in energy beside many of their compounds, so one that has been made can seem unstable, most of all where that element is among its competing phases.", "r²SCAN can give a metal moments that are too large, or that the real one lacks, and can choose the wrong order."], "structure": {"cell": {"a": 3.126, "b": 6.643, "c": 8.335}, "sites": [["Pr", "2a", 0, 0, 0], ["Cr", "4j", 0.5, 0, 0.3453], ["B", "4h", 0, 0.1374, 0.5], ["B", "8l", 0, 0.2337, 0.3022]], "relaxed_in": "r²SCAN", "starting_structure": "a calculated one from the Materials Project"}, "values": {"plasma_frequency_eV": 2.86, "rms_fermi_velocity_1e5_m_per_s": 3.0, "resistivity_times_mean_free_path_1e-16_ohm_m2": 19.9, "lowest_plasma_frequency_eV": 2.46, "highest_plasma_frequency_eV": 3.25, "resistivity_times_mean_free_path_along_best_axis_1e-16_ohm_m2": 15.7, "resistivity_times_mean_free_path_along_worst_axis_1e-16_ohm_m2": 25.9}, "ground_state": {"method": "r²SCAN", "program": "our DFT code", "energy_above_hull_meV_per_atom": 27, "magnetic_order_without_4f_moments": "antiferromagnetic"}, "notes_on_the_results": {"notes": ["The plasma frequency is 3.25 eV along c, 2.80 along b and 2.46 along a, with a root mean square of 2.86. On their own k-mesh, these sums have 0.33 states per eV and atom at the Fermi level.", "The resistivity times λ is 15.7 × 10⁻¹⁶ Ω m² along c, 20.7 along b and 25.9 along a, with a harmonic mean of 19.9."]}, "run_times": {"this_property": ["Our DFT code, r²SCAN single point with band energies, 11 runs (18 atoms, 504 k-points, spin-polarised): from 29 s (bands at 144 k-points) to 64 s (bands at 644 k-points) on 16 vCPUs (AMD EPYC), summing to 8.3 min.", "BoltzTraP2, band interpolation and Boltzmann transport, 4 runs (18 atoms, 12 bands): from 6 s (329 irreducible k-points) to 57 s (2,575 irreducible k-points) on 4 vCPUs (AMD EPYC), summing to 84 s.", "Together these used 2.3 vCPU-hours."]}}